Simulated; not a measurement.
{"property": "core-level binding energies and their shifts (XPS)", "surface": "bare Si(100), with buckled dimers (p(2×2))", "species": "MeSH (methanethiol), adsorbed whole. Its S is bonded to 1 Si of the surface.", "structure_from": "r²SCAN+rVV10 in our DFT code relaxed it, after a search with a learned potential. It's the lowest structure found in which the adsorbate stays whole, but the search also met a lower product of a reaction. In that functional it lies at -1.34 eV from the clean slab and the free adsorbate.", "series": ["Core levels after adsorption of H2S and the thiols, RSH, on bare Si(100), with buckled dimers (p(2×2)), changing the group R", "Core levels after adsorption of MeSH on Si(100), changing how the surface is ended"], "slab": "The slab was cut from the bulk crystal, with 7 atomic layers and an H-capped back. The lowest 2 layers and their H are held. Here its cell has 56 Si, 20 H, C and S in all, on 1.18 nm², which makes 0.85 of the added species per nm². The p(2×2) buckling stands in for the real face's closely related c(4×2).", "definition": "A binding energy is the energy that takes one electron out of that atom's core shell, with the other electrons relaxed and the nuclei held, as in the main line of an X-ray photoelectron spectrum (XPS). It counts from the clean face's vacuum level, with the substrate's own lines held where they are on the clean face, as spectra are aligned in practice. A measured spectrum counts from the sample's Fermi level, and so lies several eV lower, so it's the distances between the lines here, the substrate's included, that compare with one. A shift is this line less the other, so that a positive one is a higher binding energy. Its initial-state part is the change in the depth of the shell's Kohn–Sham level without a hole, and its final-state part is the rest, which is negative where the hole is better screened. Satellites, multiplets and vibrations are left out.", "method": "Plane-wave PAW DFT in VASP 6.6.1, in r²SCAN, HSE06 and PBEsol, all on that one structure, with a cutoff of 450 eV, real-space projectors, Gaussian smearing of 0.05 eV, a shifted 2×2 mesh, and the Coulomb kernel cut off across the vacuum. The PAW files are Si_GW, H, C and S_GW. Each energy is the difference of two self-consistent total energies, with and without the hole (ΔSCF). The hole is spherical and has no spin, and the rest of the core is frozen. The runs have no spin. The electron leaves the slab. Our own classical correction turns the thin slab, with a hole in every cell, into a thick solid with one hole. It treats the hole as a charge in a layered dielectric (after Komsa and Pasquarello, Phys. Rev. Lett. 110, 095505, 2013), whose permittivity is the slab's own answer to a field in r²SCAN. With a hole the bands' fillings are held, with few or no empty bands, so VASP's warnings of too few bands and of their order are expected. The energy is minimised until a step gains under 3 meV, or for at most 16 steps (twice, if those still gain over 30), in PBEsol from the ground state's orbitals, and then in each other functional from the last one's. That aims at the state which grows out of the ground state, though where the hole pulls an empty level down, electrons can drift into it. HSE06 took one point of that mesh, plus r²SCAN's change from there to the whole mesh. Charges are Bader's, from critic2, and count the hole's own. They're only a rough guide to a shift, since a hole makes its atom's basin swell, and the border between two atoms of one element moves easily. So a species' gain of Bader electrons overstates what the hole draws from the slab, most of all where its atom is bonded to the surface. A bond here is a distance within about 0.4 Å of the sum of two covalent radii.", "scale": "The calculation gives only differences, so each functional is made to match one measured line of each element, which no shift depends on: S 2p3/2 at 170.2 eV in H2S gas (as given by Jolly, 1980); C 1s at 290.84 eV in CH4 gas (as given by Wang and Chong, 2025); Si 2p3/2 at 107.1 eV in SiH4 gas (our estimate from the 107.3 eV that Ozaki et al., 2016 give for Si 2p, which we take for the doublet's centre).", "known_errors": "Our lab check was on bare and ended faces of Si, Ge, diamond and SiC, small organic molecules on Si and Ge, and bare III–V faces. r²SCAN missed 31 measured shifts between two lines of one element in one sample by 0.12 eV on average, or 25% of their mean size (HSE06 by 0.12 eV and PBEsol by 0.14 eV), and by 0.6 at most, and had the right sign in 24 of the 25 of 0.2 eV or more. It missed 6 distances between lines of unlike elements by 0.17 eV on average, or 0.06% (HSE06 by 0.16 eV and PBEsol by 0.24 eV), and by 0.3 at most. In a change of those from one species or surface to another it missed by 0.23 eV, or 25% of the changes' mean size. That met our own marks. It had no case like this one, with such a species on this sort of substrate, so these values' errors may be larger. On the molecules by which we chose the PAW files, r²SCAN's shifts differed on average from those of all-electron PySCF, whose whole core relaxes, by 0.29 eV for S (6%; 6 molecules; 0.05 eV in the final-state part alone), 0.05 eV for C (1%; 10 molecules; 0.03 eV in the final-state part alone) and 0.18 eV for Si (7%; 6 molecules; 0.11 eV in the final-state part alone). In tests on a few insulators and semiconductors, a line moved by 0.03 eV on average and 0.16 at most with the holes twice as far apart, at the same coverage (21 holes, in PBEsol); by 0.03 eV on average and 0.10 at most with a thicker slab (9 holes, in PBEsol); by 0.01 eV on average and 0.08 at most with a finer k-mesh (15 holes, in PBEsol); by 0.03 eV on average and 0.13 at most with a cutoff of 600 eV and exact projectors (9 holes, in r²SCAN). No shift of a surface species from a free molecule was checked against measurements, and such a one also has the error of the face's vacuum level. The lines are for this coverage, and include the field of the species in the other cells. In three PBEsol tests outside metals, a quarter of the coverage moved a line by 0.14 to 0.37 eV, or 14 to 27% of the species' change to the vacuum level. A line also depends on its structure: bonds 0.02 Å shorter moved one molecule's Hf 4f by 0.22 eV.", "substrate": {"about": "Its own lines are of a hole on one atom near the clean slab's middle, which is only 4 Å under its outermost atoms, moved by their initial-state shifts to the mean of that element's atoms there.", "binding_energy_eV": {"Si 2p3/2": {"r²SCAN": 104.24, "HSE06": 104.29, "PBEsol": 104.34}}, "standard_deviation_of_those_atoms'_levels_in_r²SCAN_eV": {"Si": 0.17}, "electronic_permittivity_in_the_slab's_middle_in_r²SCAN": 13.0, "change_of_the_vacuum_level_from_the_clean_face's_in_r²SCAN_eV": -0.68}, "lines": [{"line": "S 2p3/2", "atom": "S1", "which_is": "S in MeSH, bonded to H and C, and to Si of the surface", "atoms_like_it_with_itself": 1, "bond_lengths_ang": {"H": [1.37], "C": [1.81], "surface Si": [2.31]}, "height_over_the_clean_face's_outermost_heavy_atom_ang": 1.7, "binding_energy_eV": {"r²SCAN": 169.41, "HSE06": 169.49, "PBEsol": 169.27}, "shifts": [{"from": "free MeSH's S bonded to H and C", "eV": {"r²SCAN": -0.05, "HSE06": 0.02, "PBEsol": -0.23}, "initial-state_part_in_r²SCAN_eV": 2.89, "final-state_part_in_r²SCAN_eV": -2.94}], "in_r²SCAN": {"bader_charge_without_and_with_the_hole_e": [-0.17, -0.21], "species'_gain_of_bader_electrons_with_the_hole": 0.47, "correction_for_the_hole's_images_already_included_eV": 2.49}}, {"line": "C 1s", "atom": "C2", "which_is": "C in MeSH, bonded to 3 H and S", "atoms_like_it_with_itself": 1, "bond_lengths_ang": {"H": [1.09, 1.09, 1.09], "S": [1.81]}, "height_over_the_clean_face's_outermost_heavy_atom_ang": 1.7, "doubt": "Its energy was slow to settle, probably as electrons drifted into a level that the hole pulls down. So every functional's value may include some or all of that transfer, and a measured line may be split, or lie higher. ", "binding_energy_eV": {"r²SCAN": 290.74, "HSE06": 290.81, "PBEsol": 290.6}, "shifts": [{"from": "free MeSH's C bonded to 3 H and S", "eV": {"r²SCAN": -0.86, "HSE06": -0.79, "PBEsol": -1.01}, "initial-state_part_in_r²SCAN_eV": 1.5, "final-state_part_in_r²SCAN_eV": -2.36}], "in_r²SCAN": {"bader_charge_without_and_with_the_hole_e": [-0.13, -1.14], "species'_gain_of_bader_electrons_with_the_hole": 0.36, "correction_for_the_hole's_images_already_included_eV": 2.59}}, {"line": "Si 2p3/2", "atom": "Si3", "which_is": "surface Si bonded to 3 Si, and to S of the species", "atoms_like_it_with_itself": 1, "bond_lengths_ang": {"Si": [2.36, 2.37, 2.41], "species S": [2.31]}, "height_over_the_clean_face's_outermost_heavy_atom_ang": -0.5, "binding_energy_eV": {"r²SCAN": 104.87, "HSE06": 104.96, "PBEsol": 104.93}, "shifts": [{"from": "the substrate's own line", "eV": {"r²SCAN": 0.63, "HSE06": 0.67, "PBEsol": 0.59}, "initial-state_part_in_r²SCAN_eV": 0.55, "final-state_part_in_r²SCAN_eV": 0.08}], "in_r²SCAN": {"bader_charge_without_and_with_the_hole_e": [0.06, -0.78], "correction_for_the_hole's_images_already_included_eV": 2.32}}], "agreement_of_the_functionals": {"shifts_whose_sign_they_agree_on": 2, "shifts_whose_sign_they_disagree_on": 0, "other_shifts_within_0.1_eV_of_zero_in_one_or_more": 1, "their_mean_span": "0.18 eV, or 36% of the shifts' mean size"}, "clean_face's_top_atoms'_binding_energies_in_r²SCAN_eV": ["Si bonded to 3 Si, 0.0 Å deep: 103.74", "Si bonded to 4 Si, 1.5 Å deep: 104.27", "Si bonded to 3 Si, 0.7 Å deep: 104.46"], "structure": {"about": "In Å, with z along the outward normal. The atoms with lines are numbered, and the rest of the species and the slab's nearest atoms follow.", "cell_ang": [[10.872, 0.0, 0.0], [0.0, 10.872, 0.0], [0.0, 0.0, 22.0]], "atoms": ["S1 0.00 0.00 0.00", "C2 -1.46 1.07 -0.05", "Si3 0.66 -0.24 -2.20", "H -2.14 0.73 -0.83", "H -1.95 1.06 0.92", "H -1.11 2.07 -0.28", "H -0.68 -1.19 -0.04", "Si -1.28 -1.10 -3.25", "Si 1.53 1.74 -3.16", "Si 2.34 -1.91 -1.71", "Si -2.20 -2.71 -1.76", "Si -3.18 3.63 -1.77", "Si -4.06 1.92 -3.20", "Si 2.74 0.42 -4.70", "Si 0.04 -2.32 -4.75", "Si 1.41 -3.51 -3.21", "Si 3.95 -0.95 -3.18"]}, "run_times": ["the ground state of a slab in VASP, in PBEsol and then r²SCAN, with its answer to a field (78 atoms): 309 s on 16 vCPUs (AMD EPYC).", "the ground state of a slab in VASP, in PBEsol and then r²SCAN and then HSE06 (78 atoms): 332 s on 16 vCPUs (Intel Xeon).", "a core hole of a slab in VASP, in PBEsol and then r²SCAN, 3 runs (78 atoms): 182 to 223 s each on 16 vCPUs (AMD EPYC).", "a core hole of a slab in VASP, in PBEsol and then r²SCAN and then HSE06, 3 runs (78 atoms): 318 to 360 s each on 16 vCPUs (AMD EPYC, Intel Xeon)."]}